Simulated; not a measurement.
{"formula": "BaAsSe3", "space_group": "P2_1/c", "property": "point defect", "of": {"defect": "As vacancy"}, "method": {"name": "r²SCAN+rVV10 supercell at one k-point, searched from several starting structures in PBEsol, corrected for its size, and set against HSE06's band edges", "program": "VASP 6.6.1, with our DFT code for the band edges and the permittivity, and pydefect 0.10.1 for the correction"}, "notes": ["Charges from +3 to −1 were calculated, in a supercell of 60 atoms whose images lie 10.9 Å apart. There, at one mean-value k-point, away from Γ, VASP relaxed 15 defect structures with PBEsol, and then, with r²SCAN+rVV10, the best at each charge that the defect held. A relaxation stops, often at its first step in the second functional, once it is predicted to gain under 4 meV more in the first or 8 meV in the second, and that gain is counted. One that runs out of steps may have up to 50 meV left. The size correction (after Kumagai and Oba) uses a static permittivity of 9.6 to 11.0 by axis.", "The remaining notes are on the crystal's structure and ground state.", "The gap in r²SCAN+rVV10 is typically 20 to 30% too narrow, by our tests."], "caution": "Some of these results are doubtful; see the notes after them.", "structure": {"cell": {"a": 7.187, "b": 8.158, "c": 12.392, "beta": 124.15}, "sites": [["Ba", "4e", 0.207, 0.1025, 0.2495], ["As", "4e", 0.1257, 0.614, 0.067], ["Se", "4e", 0.1269, 0.1938, 0.9536], ["Se", "4e", 0.2936, 0.7083, 0.965], ["Se", "4e", 0.3602, 0.5047, 0.2722]], "relaxed_in": "r²SCAN+rVV10", "starting_structure": "a calculated one from the Alexandria database"}, "values": {"host_band_gap_eV": 2.42, "stable_charges": [1, -1], "further_charges_may_be_stable": true, "transition_levels": [{"charges": "+1/-1", "above_valence_band_eV": 1.42, "below_conduction_band_eV": 1.0}], "formation_energy_with_fermi_level_at_valence_band_top_eV": {"+3": 0.17, "+1": -0.13, "0": 1.31, "-1": 2.7}, "formation_energy_with_fermi_level_in_mid_gap_eV": 1.08, "growth_for_these_energies": {"favours_the_defect": "most", "chemical_potentials_from_elements_at_0_K_eV": {"As": -0.43}, "in_equilibrium_with": ["the phases into which the crystal would decompose, in its place", "elemental Se", "solid Ba₂As₂Se₅ from the Materials Project", "solid BaSe₃ from the Materials Project"]}, "opposite_growth": {"chemical_potentials_from_elements_at_0_K_eV": {"As": -0.34}, "in_equilibrium_with": ["the phases into which the crystal would decompose, in its place", "elemental Se", "solid As₂Se₃ from the Materials Project"], "adds_to_formation_energy_eV": 0.09}, "capture_of_a_carrier": {"charge_before": -1, "captures": "hole", "zero_phonon_line_eV": 1.39, "relaxation_energy_eV": 0.51, "mean_phonon_energy_meV": 15, "huang_rhys_factor": 33.2, "classical_barrier_to_nonradiative_capture_eV": 0.38, "emission_peak_if_radiative_eV": 0.88, "emission_width_at_300_K_eV": 0.39}}, "ground_state": {"method": "r²SCAN+rVV10", "program": "our DFT code", "energy_above_hull_meV_per_atom": 11, "magnetic_order": "none"}, "notes_on_the_results": {"notes": ["Aligned by the mean electrostatic potential, HSE06's valence-band top lies 0.28 eV below r²SCAN+rVV10's, and its conduction-band bottom 0.29 eV above r²SCAN+rVV10's, whose gap is 1.84 eV with the supercell's settings. Unless it is said below, a deep level stays put while those edges move, so its depth changes by that edge's shift.", "The level (+1/−1) takes more than one electron at once, but there the charge 0 lies 0.03 eV higher, so near that a negative U isn't shown.", "At a charge of +1, one Se atom nearby moves 1.9 Å, into the empty site, and then has 2 Se at 2.33 to 2.38 Å and 1 As at 2.56 Å. At a charge of −1, one Se atom nearby moves 1.7 Å towards the site, and then has 2 Se at 2.38 Å.", "At a charge of +3 it or the atoms near it can rearrange, but the best such structure that was found misses being stable by 0.30 eV where it comes nearest: one Se atom nearby moves 2.1 Å towards the site, and then has 1 As at 2.38 Å and 1 Se at 2.77 Å, while 2 other Se atoms move 1.5 to 1.7 Å, and 6 atoms have between them formed 4 Se–Se bonds of 2.36 to 2.77 Å and 1 As–Se bond of 2.50 Å.", "These energies put the crystal 11 meV per atom above its competing phases of other formulas, which is within the functional's error, so it is taken as level with them, which narrows the chemical potentials' range or fixes them.", "At a charge of −1 the defect can capture a hole from the valence-band top, which frees 1.39 eV. The atoms then move, by 8.2 amu^½ Å in mass-weighted distance, and give 0.51 eV to phonons, so the emission peaks at 0.88 eV. Of that relaxation, 0.08 eV is the correction for the cell's size, mostly for the ions' polarisation beyond it. The motion and its forces are only those within the cell. By the forces that set off that motion, the phonons' mean energy is 15 meV, and so the Huang–Rhys factor is 33. That makes the band 0.21 eV wide at half its height in the cold, and 0.39 eV at 300 K. The two states' parabolas cross 0.38 eV up, which is the classical barrier to capture without light. Any error in HSE06's gap passes into these energies. This capture is at the level (0/−1), 1.39 eV above the valence-band top and 1.03 eV below the conduction-band bottom. That isn't among the levels above, since the state at a charge of 0 misses being stable by 0.03 eV where it comes nearest. In that state, with one unpaired electron and 86% of the atoms' spin on one As and four Se, one Se atom nearby moves 1.8 Å towards the site, and then has 2 Se at 2.35 to 2.39 Å. Stiff modes rule the phonons' mean energy, so the Huang–Rhys factor is a lower bound. In our tests in GaN, this method's emission peaks were 0.15 to 0.9 eV too low.", "Not every starting structure settled in the search for a distortion that traps an electron at a charge of +3, so a lower state at a charge of +2 may have been missed.", "These further numbers aren't settled. At a charge of +2 the search for a trapped electron found one that is bound by 2.11 eV, but its level reached the gap's other edge, where this method can't follow it.", "With the Fermi level less than 0.13 eV above the valence-band top its energy is below zero, so it would form until it had pushed the Fermi level back.", "At a charge of +1 it has in effect become Se on As's site beside a vacancy of Se. No barrier to that change was calculated, so a plain vacancy may persist, with other levels. Only the nearest neighbours are listed, so longer bonds may be left out. HSE06 often makes so wide a gap too narrow, by a few tenths of an eV or, in the widest, by over 2 eV, so levels may lie further from one edge or both than is given, and one just inside the true gap may be missed. The edges' error also passes into the formation energies of charged states, and of those with a shallow or localised carrier."], "on_the_method": {"known_error": "This sort of defect wasn't checked systematically, but donors' levels deeper than 0.1 eV were 0.4 eV from measured ones on average, and anion vacancies' 0.6 eV; formation energies were 0.5 eV off for Schottky and Frenkel pairs, nearly all in halides, and a like calculation of neutral oxygen vacancies was 0.8 eV off."}}, "run_times": {"this_property": ["Our DFT code, r²SCAN single point (20 atoms, 24 k-points): 21 s on 4 vCPUs (AMD EPYC).", "Our DFT code, r²SCAN single point (20 atoms, 72 k-points): 15 s on 16 vCPUs (AMD EPYC).", "Our DFT code, r²SCAN single point with band energies, 4 runs (20 atoms): from 12 s (36 k-points, bands at 4 k-points) to 21 s (24 k-points, bands at 36 k-points) on 16 vCPUs (AMD EPYC), summing to 71 s.", "Our DFT code, HSE06 single point with band energies (20 atoms, 24 k-points, bands at 5 k-points): 5.6 min on 32 vCPUs (AMD EPYC).", "Our DFT code, r²SCAN DFPT Γ-point phonons, permittivity and Born charges with their ground state (20 atoms, 24 k-points, further k-points of its own for the field's response): 2.4 min on 16 vCPUs (AMD EPYC).", "pydefect, finite-size charge corrections, 36 runs: 2 to 5 s each on 4 vCPUs, summing to 1.7 min.", "Its runs, timed or not, include those on the perfect crystal, and any on an element, but not those behind its hull of competing phases."]}}